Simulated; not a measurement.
{"formula": "HoPO4", "space_group": "I4_1/amd", "property": "the elastic constants, and the bulk, shear and Young's moduli, in a hybrid", "method": {"name": "small strains in a hybrid, starting from the crystal as relaxed in HSEsol", "program": "dft", "run_in": "HSEsol", "as_run": ["The DFT code strained the relaxed crystal in HSEsol. Its stresses are corrected for a coarse k-mesh by runs of r²SCAN."], "in_general": "The crystal is strained slightly along each independent direction, in the hybrid that relaxed it and its own magnetic order. Each cell's atoms are relaxed on a coarse k-mesh, and r²SCAN's change of stress on a fine one corrects for that, except in a magnetic or correlated insulator, or where a strain nearly closes r²SCAN's gap. The moduli are Hill's means at 0 K. The DFT code relaxes the crystal and each strained cell's atoms, and gives the stresses. Our own scripts combine them and fit the constants.", "caveats": ["Our PAW files hold the 4f electrons of Ho in the core, as those of a trivalent ion, so its 4f moments and levels are left out unless a method treats that shell by name."]}, "notes": ["The DFT code strained the relaxed crystal in HSEsol. Its stresses are corrected for a coarse k-mesh by runs of r²SCAN."], "caution": "Some of these results are doubtful; see the notes after them.", "values": {"bulk_modulus_in_GPa": 165, "shear_modulus_in_GPa": 72, "Young's_modulus_in_GPa": 188}, "structure": {"origin_choice": 2, "cell": {"a": 6.818, "c": 5.946}, "sites": [["Ho", "4a", 0, 0.75, 0.125], ["P", "4b", 0, 0.25, 0.375], ["O", "16h", 0, 0.0745, 0.214]], "relaxed_in": "HSEsol", "starting_structure": "a measured one from the Crystallography Open Database"}, "notes_on_the_results": {"notes": ["Elastic constants in GPa (atoms relaxed under strains of about 1%, x along a and y in the plane of a and b): C₁₁ = 309, C₁₂ = 34.4, C₁₃ = 107, C₃₃ = 408, C₄₄ = 82.6, C₆₆ = 19.7.", "A polycrystal, by Hill's mean: bulk modulus 165 GPa, shear modulus 71.8 GPa, Young's modulus 188 GPa, Poisson's ratio 0.31. The crystal is so anisotropic that the mean is only a rough guide, since Reuss's and Voigt's bounds put the shear modulus between 55.0 and 88.7 GPa.", "Held at the hybrid's lattice and not its own, and with its atoms relaxed, r²SCAN gives a bulk modulus of 177 GPa and a shear modulus of 72.4 GPa."]}, "run_times": {"this_calculation": ["r²SCAN relaxation in a fixed cell for the elastic constants, 3 runs (12 atoms, 5×5×5 k-mesh, 4 steps): 11 to 16 s each on 4 vCPUs (Intel Xeon), summing to 41 s.", "r²SCAN relaxation in a fixed cell for the elastic constants, 2 runs (12 atoms, 5×5×5 k-mesh, 5 steps): 6 to 7 s each on 16 vCPUs (AMD EPYC).", "HSEsol relaxation in a fixed cell for the elastic constants, 4 runs (12 atoms, 3×3×3 k-mesh): from 36 s (3 steps) to 99 s (4 steps) on 16 vCPUs, summing to 4.0 min.", "r²SCAN single point for the elastic constants, 8 runs (12 atoms): from 5 s (3×3×3 k-mesh) to 28 s (5×5×5 k-mesh) on 4 vCPUs (Intel Xeon), summing to 77 s.", "Together these used 76 vCPU-minutes."]}}